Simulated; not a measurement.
{"formula": "Ba2FeWO6", "space_group": "Immm", "property": "surface energy and band edges", "of": {"face": "(0 1 1)", "termination": "half a plane of Fe, with BaO3 at 1.23 Å beneath it as cut"}, "method": {"name": "r²SCAN+U (U = 2.5 eV on Fe and 3 eV on W) on a slab", "program": "dft"}, "notes": ["Those differ slightly, which adds to the error of any difference between the runs, and can by itself fail a check.", "The cut leaves half of one plane on each side, and a face that ends in a whole plane can have very different values.", "In the slab, the orbitals that have a U started from the crystal's own filling. The free atoms were slightly shaken. The outer ions' other fillings weren't searched, and one may lie lower.", "The slab is bare and stoichiometric. A learned potential (PET-OMat) chose its cut and starting positions, from which r²SCAN+U relaxed it.", "The values leave out spin–orbit coupling.", "The remaining notes are on the crystal's structure and ground state.", "In our tests on oxides, the gap in r²SCAN with a U missed measured ones by 0.5 eV on average, and was about as often too wide as too narrow.", "r²SCAN+U can choose the wrong magnetic order, or give one to a crystal that really has none.", "With a U, an order of the d orbitals can distort a crystal far more than it really does."], "caution": "Some of these results are doubtful; see the notes after them.", "structure": {"cell": {"a": 5.702, "b": 5.781, "c": 8.25}, "sites": [["Ba", "4i", 0, 0, 0.248], ["Fe", "2b", 0, 0.5, 0.5], ["W", "2d", 0.5, 0, 0.5], ["O", "4j", 0.5, 0, 0.2664], ["O", "8n", 0.2391, 0.2638, 0]], "relaxed_in": "r²SCAN+U (U = 2.5 eV on Fe and 3 eV on W)", "starting_structure": "a measured one from the Crystallography Open Database", "slab": {"atoms": 60, "thickness_A": 14.2, "surface_cell": {"a": 5.79, "b": 9.93, "gamma": 89.0}}}, "values": {"surface_energy_J_per_m2": null, "ionisation_energy_eV": null, "electron_affinity_eV": null}, "ground_state": {"method": "r²SCAN+U", "program": "dft", "energy_above_hull_meV_per_atom": 0, "magnetic_order": "antiferromagnetic"}, "notes_on_the_results": {"notes": ["The slab, or the cell that it's set against, may not have kept the crystal's state of spins and orbitals. So its figures are unreliable, and none is given as a value.", "The cut breaks 20.9 Ba–O (2.89 Å) and 10.4 Fe–O (2.13 to 2.20 Å) bonds per nm², for the two new faces together.", "The remaining notes are on the crystal's structure and ground state.", "The crystal's structure is within 0.1 Å of space group Fm-3m.", "The crystal's relaxation began in space group Fm-3m with 10 atoms in the primitive cell, and didn't keep that symmetry.", "The lowest calculated mixture of competing phases rests on the fitted energy of Fe, with which that metal's compounds are usually off by 0.1 eV for each of its atoms, and seldom by over 0.3. Alloys and other metal-rich compounds of Fe are left out in r²SCAN+U, and one of them might lower the mixture."], "on_the_method": {"known_error": "None applies, since it gives no value."}}, "run_times": {"this_property": ["The learned potential PET-OMat, first guess at the structure, which DFT may not use (20 atoms): 8 s on 4 vCPUs (AMD EPYC).", "The learned potential PET-OMat, screening and relaxations of candidate slabs, 4 runs: from 61 s (at most 96 atoms, 1 face) to 8.1 min (at most 200 atoms, 2 faces) on 16 vCPUs, summing to 15 min.", "r²SCAN+U relaxation in a fixed cell, 5 runs (spin-polarised): from 69 s (20 atoms, 54 k-points, 7 steps) to 9.2 min (80 atoms, 6 k-points, cell with vacuum, 8 steps) on 16 vCPUs (AMD EPYC), summing to 19 min.", "r²SCAN+U single point, 6 runs (spin-polarised): from 13 s (20 atoms, 54 k-points) to 2.6 min (80 atoms, 8 k-points, cell with vacuum) on 16 vCPUs (AMD EPYC), summing to 8.2 min.", "r²SCAN+U relaxation in a fixed cell, with its SCF unconverged (60 atoms, 6 k-points, spin-polarised, cell with vacuum): 12 min on 16 vCPUs (AMD EPYC).", "r²SCAN+U relaxation in a fixed cell (60 atoms, 6 k-points, spin-polarised, cell with vacuum, 8 steps): 38 min on 32 vCPUs (AMD EPYC).", "r²SCAN+U single point with band energies (20 atoms, 24 k-points, bands at 1 k-point, spin-polarised): 20 s on 4 vCPUs (AMD EPYC).", "HSE06 single point with band energies (20 atoms, 24 k-points, bands at 1 k-point, spin-polarised): 76 s on 16 vCPUs (AMD EPYC).", "PBEsol+U single point, 2 runs (20 atoms, 15 k-points, spin-polarised): 11 to 13 s each on 4 vCPUs (AMD EPYC).", "PBEsol+U search for the lowest filling of the orbitals (20 atoms, 15 k-points, spin-polarised, light settings): 42 s on 4 vCPUs (AMD EPYC).", "HSE06 single point with band energies (20 atoms, 24 k-points, bands at 1 k-point, spin-polarised): 3.4 min on 16 vCPUs (AMD EPYC).", "Together these used 36 vCPU-hours.", "These runs were for 3 cuts of its faces together."]}}